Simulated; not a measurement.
{"formula": "Sr2NiSn3", "space_group": "Fmmm", "property": "Mössbauer parameters", "of": {"nucleus": "119Sn"}, "method": {"name": "r²SCAN", "program": "dft", "known_error": "In our tests its isomer shifts missed 27 measured ones by 0.12 mm/s on average, and its splittings were typically a quarter off, and too large for tin(II)."}, "notes": ["The parameters are for atoms at rest. Velocities are for the γ ray of 23.87 keV. The splitting has the sign of eQVzz, for the excited level's tabulated quadrupole moment Q of −132 mb (Stone, IAEA, INDC(NDS)-0833, 2021). A site's number counts its element's sites in the structure's order.", "The isomer shift is against CaSnO₃ or SnO₂, from the density at the nucleus by a straight line that is fitted to the measured shifts of 27 sites. How well it ranks similar crystals hasn't been tested.", "Spin–orbit coupling is left out, which can move the gradients at and beside Sn. In our tests it moved some heavy elements' by next to nothing, and Bi's in Bi₂Se₃ by over half."], "structure": {"cell": {"a": 9.17, "b": 9.612, "c": 15.942}, "sites": [["Sr", "8f", 0.25, 0.25, 0.25], ["Sr", "8h", 0, 0.2441, 0], ["Ni", "8i", 0, 0, 0.332], ["Sn", "8i", 0, 0, 0.1779], ["Sn", "16n", 0.2303, 0, 0.4108]], "relaxed_in": "r²SCAN", "starting_structure": "a calculated one from the Alexandria database"}, "values": {"sites": {"Sn1": {"isomer_shift_mm_per_s": 1.97, "quadrupole_splitting_mm_per_s": -0.96, "Vzz_1e21_V_per_m2": 11.4, "asymmetry": 0.31, "Vzz_axis": "along a"}, "Sn2": {"isomer_shift_mm_per_s": 1.97, "quadrupole_splitting_mm_per_s": -0.94, "Vzz_1e21_V_per_m2": 11.2, "asymmetry": 0.32, "Vzz_axis": "at 89° to its shortest bond (to Ni)"}}, "mean_isomer_shift_mm_per_s": 1.97}, "ground_state": {"method": "r²SCAN", "program": "dft", "energy_above_hull_meV_per_atom": 70, "magnetic_order": "none"}, "notes_on_the_results": {"notes": ["By Löwdin's projections, Sn1's valence shell holds 1.36 s and 2.98 p electrons, of which the p orbital along the axis of Vzz holds 0.85 electrons, and the two across it 1.07 each on average; Sn2's valence shell holds 1.36 s and 2.97 p electrons, of which the p orbital along the axis of Vzz holds 0.84 electrons, and the two across it 1.06 each on average. These counts move charge from anions to cations, so they compare only between sites with like neighbours, and to about 0.03 electron. In our tests such counts followed large changes of a gradient, but not always those of about 10%. In a few test crystals an s electron was worth about +3.6 mm/s of shift, and a p electron −0.4."]}, "run_times": {"this_property": ["r²SCAN single point with electric field gradients, 2 runs (12 atoms): 21 s (256 k-points) and 33 s (576 k-points) on 16 vCPUs (Intel Xeon).", "r²SCAN single point (12 atoms, 256 k-points): 30 s on 16 vCPUs (Intel Xeon).", "Together these used 22 vCPU-minutes."]}}